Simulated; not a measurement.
{"formula": "AgCrO4", "space_group": "P2_1/c", "property": "Bader charges", "method": {"name": "r²SCAN, with Bader's analysis of the density", "program": "our DFT code", "known_error": "In our tests on over 100 crystals, our DFT code's and VASP's mean charges of an element differed by 0.01 e in the median, and by about 0.3 e at most, in perchlorates, where our DFT code's match a calculation with all the electrons."}, "notes": ["Sites are numbered by element in the order of the structure's list, and are given only where an element's atoms differ by 0.05 e or more.", "A Bader charge is not an oxidation state: in a salt it's usually smaller, and in an alloy it also counts how the atoms share the space.", "Our own script averages the atoms' charges, and gives any maximum of the density on a bond between two like atoms of a non-metal or metalloid to those atoms.", "The remaining notes are on the crystal's structure and ground state.", "r²SCAN can choose the wrong magnetic order, or give one to a crystal that really has none."], "caution": "The crystal's structure or ground state is in some doubt; see the notes after the results.", "values": {"mean_charges_e": {"Ag": 1.17, "Cr": 2.19, "O": -0.84}, "charges_of_unlike_sites_e": {"O1": -0.9, "O2": -0.82, "O3": -0.8, "O4": -0.83}, "mean_basin_volumes_Å3": {"Ag": 15.8, "Cr": 7.3, "O": 15.3}}, "structure": {"cell": {"a": 5.336, "b": 8.566, "c": 8.67, "beta": 120.44}, "sites": [["Ag", "4e", 0.0489, 0.0029, 0.3215], ["Cr", "4e", 0.3482, 0.7048, 0.6137], ["O", "4e", 0.185, 0.6136, 0.0711], ["O", "4e", 0.165, 0.5938, 0.4404], ["O", "4e", 0.3228, 0.2252, 0.8415], ["O", "4e", 0.3497, 0.6289, 0.7883]], "relaxed_in": "r²SCAN", "starting_structure": "a calculated one from the Materials Project"}, "ground_state": {"method": "r²SCAN", "program": "our DFT code", "energy_above_hull_meV_per_atom": 61, "magnetic_order": "antiferromagnetic"}, "notes_on_the_results": {"notes": ["The remaining notes are on the crystal's structure and ground state.", "The crystal's relaxation moved far from the starting structure.", "Another structure of this formula, one from the Materials Project in space group Cmcm, lies 7 meV per atom below the crystal.", "Without a U, the gap in r²SCAN of a compound with moments on an open d shell can be several times too narrow."]}, "run_times": {"this_property": ["Our DFT code, r²SCAN single point with Bader charges (24 atoms, 120 k-points, spin-polarised): 1.9 min on 16 vCPUs (Intel Xeon)."]}}